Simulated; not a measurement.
{"material": "amorphous Zn₀.₆Si₀.₄O₁.₄ on 4H-SiC", "family": "amorphous insulators on GaN and silicon carbide", "design": {"channel": "4H-SiC", "host": "Zn", "guest": "Si", "share": 0.4, "nitrogen": 0}, "what": "one cell of amorphous Zn₀.₆Si₀.₄O₁.₄", "formula": "Zn32O74Si21", "method": "Quenched from the melt with the learned potential PET-MAD, which also gave the vibrations, and relaxed with its cell in r²SCAN (our DFT code). The gap with vibrations is from one snapshot, so its difference from the gap at rest is noisy. A gap is at Γ. It passes over one filled level for every 20 anions, and up to as many empty ones that are spread over fewer than ten atoms. The optical permittivity is from r²SCAN in VASP.", "check_against_measurements": {"summary": "Barriers for holes were compared with 18 photoemission values from three groups, mostly of simple oxides on GaN. A change of insulator within one group's values was 0.63 eV off, against 1.03 eV for predicting no change, but among the metal oxides alone it was hardly better than predicting no change. Barriers for electrons failed the same check (1.6 eV off, no better than no change), and oxynitrides, the interface's own dipole and the other properties are unchecked.", "properties": {"barrier for holes": {"bar": "missed, with an error in a change of 0.63 eV, where 0.5 was allowed and predicting no change gives 1.03", "least_change_taken_as_resolved": "0.65 eV"}}, "failed": {"barrier for electrons": "an error in a change of 1.63 eV, against a bar of 0.50 and 1.60 for predicting no change"}}, "known_limit": "Against 12 measured cases on GaN and SiC, ten of this method's conduction edges were within about 0.8 eV, as often high as low. MgO's was about 3 eV too low, and that of an oxide of Al and Ti 1.5 eV too high. So a change in the barrier for electrons between insulators was no better than predicting none.", "caveats": ["By our own rule, a cell is partly crystallised if its cations' strongest Bragg peak is over half a perfect crystal's. Glassy ones have 0.15 to 0.4 of it, and some lie between.", "The hybrid's gaps of these glasses can miss those of real films by about 2 eV either way. Silica's is 9.9 eV against a measured 8.9 (Afanas'ev and Stesmans, 2000), and MgO's barriers on GaN are 2.3 eV for holes and 0.1 for electrons, against a measured 1.2 and 2.8 (Supardan and colleagues, 2019)."], "quench_ps": 15.3, "partly_crystallised": false, "density_g_cm3": 3.721, "optical_permittivity_zz": 2.82, "gap_ev": {"r2scan": 2.91, "hse06": 4.174, "dielectric_dependent_pbe0": 5.976, "dielectric_dependent_pbe0_with_vibrations": 5.449}, "cations": {"Si": {"anions_around": 4.048, "median_bond_angstrom": 1.628}, "Zn": {"anions_around": 3.781, "median_bond_angstrom": 1.962}}, "largest_force_left_ev_angstrom": 0.055, "structure_from_learned_potential": {"lattice_angstrom": [[12.007, 0.0, 0.0], [0.0, 12.007, 0.0], [0.0, 0.0, 12.007]], "sites_fractional": [["Si", 0.5843, 0.8601, 0.1531], ["Zn", 0.8002, 0.1869, 0.629], ["Zn", 0.6689, 0.6129, 0.5957], ["O", 0.0605, 0.0763, 0.9026], ["O", 0.2782, 0.4049, 0.3459], ["O", 0.8689, 0.4556, 0.8106], ["Si", 0.8161, 0.338, 0.8532], ["O", 0.0962, 0.3114, 0.8964], ["O", 0.2454, 0.972, 0.5523], ["O", 0.2051, 0.5071, 0.531], ["Zn", 0.2441, 0.3024, 0.828], ["Zn", 0.0346, 0.7397, 0.7838], ["O", 0.4056, 0.7573, 0.8279], ["O", 0.2388, 0.554, 0.972], ["Zn", 0.14, 0.4427, 0.0038], ["Zn", 0.8038, 0.2547, 0.1242], ["Si", 0.9048, 0.5271, 0.7006], ["O", 0.5875, 0.4702, 0.5604], ["Zn", 0.2874, 0.0888, 0.4437], ["O", 0.6291, 0.5691, 0.2543], ["Zn", 0.362, 0.4679, 0.0204], ["Zn", 0.8379, 0.7995, 0.0657], ["O", 0.3376, 0.3293, 0.9533], ["Si", 0.4376, 0.1649, 0.7641], ["O", 0.1307, 0.1673, 0.2169], ["O", 0.7071, 0.5673, 0.0484], ["O", 0.0738, 0.3812, 0.1268], ["O", 0.4783, 0.1507, 0.8916], ["Zn", 0.7264, 0.3908, 0.5458], ["O", 0.8135, 0.7312, 0.3773], ["O", 0.6821, 0.3358, 0.8455], ["Zn", 0.0173, 0.2044, 0.8089], ["O", 0.0182, 0.6694, 0.3435], ["Zn", 0.4884, 0.4337, 0.6794], ["O", 0.849, 0.5765, 0.2216], ["Zn", 0.0606, 0.8728, 0.1697], ["O", 0.6663, 0.9577, 0.868], ["O", 0.5416, 0.2258, 0.0967], ["O", 0.1889, 0.7122, 0.8011], ["O", 0.308, 0.7861, 0.6393], ["O", 0.5037, 0.0735, 0.6843], ["Si", 0.9297, 0.2999, 0.4068], ["Zn", 0.6035, 0.2383, 0.9325], ["O", 0.2187, 0.4356, 0.7342], ["O", 0.957, 0.9302, 0.5306], ["Zn", 0.2182, 0.0388, 0.6979], ["Si", 0.6847, 0.7762, 0.3866], ["Zn", 0.5225, 0.1938, 0.5599], ["O", 0.2542, 0.9246, 0.8119], ["Si", 0.6719, 0.6759, 0.9744], ["Si", 0.7321, 0.9847, 0.9766], ["Zn", 0.5008, 0.6461, 0.1686], ["O", 0.866, 0.241, 0.7663], ["O", 0.424, 0.5497, 0.7681], ["Zn", 0.2069, 0.9942, 0.9524], ["O", 0.7261, 0.3896, 0.172], ["O", 0.5461, 0.3524, 0.3351], ["O", 0.9295, 0.1922, 0.3234], ["Si", 0.2702, 0.8431, 0.5227], ["O", 0.8073, 0.3543, 0.4068], ["O", 0.4049, 0.1859, 0.4594], ["Zn", 0.3842, 0.2009, 0.0313], ["Si", 0.9939, 0.9611, 0.9235], ["O", 0.6748, 0.8797, 0.471], ["O", 0.9251, 0.6543, 0.7287], ["O", 0.4566, 0.8063, 0.1907], ["Si", 0.282, 0.5178, 0.4197], ["Si", 0.7308, 0.5251, 0.1758], ["O", 0.4705, 0.2809, 0.7008], ["Si", 0.1435, 0.7174, 0.3505], ["Zn", 0.4639, 0.7067, 0.511], ["O", 0.6524, 0.8165, 0.2631], ["O", 0.9264, 0.779, 0.1875], ["O", 0.2264, 0.6137, 0.3422], ["O", 0.9903, 0.8934, 0.8055], ["Zn", 0.3383, 0.8672, 0.274], ["O", 0.7824, 0.7394, 0.9378], ["Zn", 0.5552, 0.3778, 0.1739], ["O", 0.4062, 0.5609, 0.4503], ["Zn", 0.9475, 0.9816, 0.68], ["Si", 0.2885, 0.7992, 0.7741], ["O", 0.2789, 0.0193, 0.2909], ["Zn", 0.6774, 0.2588, 0.3631], ["Zn", 0.3955, 0.2904, 0.3401], ["O", 0.0644, 0.112, 0.6716], ["O", 0.1575, 0.7878, 0.4685], ["Si", 0.899, 0.686, 0.2833], ["O", 0.546, 0.6992, 0.6601], ["Si", 0.0713, 0.1937, 0.5604], ["Si", 0.6136, 0.1163, 0.1408], ["O", 0.0155, 0.4694, 0.644], ["Si", 0.4954, 0.665, 0.7811], ["O", 0.0092, 0.9949, 0.2665], ["Si", 0.001, 0.1254, 0.2305], ["O", 0.9365, 0.1528, 0.1166], ["O", 0.1788, 0.8035, 0.2524], ["O", 0.942, 0.2331, 0.5327], ["O", 0.6964, 0.1096, 0.0258], ["Zn", 0.0133, 0.267, 0.0291], ["O", 0.7878, 0.0278, 0.6548], ["O", 0.3719, 0.8222, 0.437], ["Zn", 0.137, 0.3747, 0.2681], ["O", 0.3007, 0.1579, 0.7627], ["O", 0.3405, 0.2193, 0.204], ["O", 0.6126, 0.6762, 0.4459], ["O", 0.8595, 0.3071, 0.977], ["Zn", 0.805, 0.9356, 0.5154], ["O", 0.4638, 0.4992, 0.1267], ["O", 0.0349, 0.3755, 0.3893], ["O", 0.1233, 0.1274, 0.4565], ["Si", 0.1427, 0.4315, 0.6232], ["O", 0.5456, 0.9999, 0.1587], ["O", 0.2764, 0.0706, 0.0691], ["Si", 0.2569, 0.1152, 0.197], ["O", 0.5954, 0.643, 0.8681], ["Zn", 0.6439, 0.0124, 0.7262], ["O", 0.7089, 0.907, 0.0862], ["O", 0.1462, 0.2987, 0.5937], ["Zn", 0.049, 0.9851, 0.4219], ["O", 0.8006, 0.5208, 0.612], ["O", 0.8681, 0.974, 0.9704], ["Zn", 0.5558, 0.5069, 0.3958], ["Zn", 0.2629, 0.5633, 0.8172], ["O", 0.5892, 0.7473, 0.0597], ["O", 0.6967, 0.1596, 0.2365], ["O", 0.6765, 0.2303, 0.535], ["O", 0.0738, 0.8957, 0.0118]]}, "structure_after_r2scan": {"lattice_angstrom": [[11.983, 0.166, 0.124], [0.166, 12.0, -0.055], [0.124, -0.055, 12.002]], "sites_fractional": [["Si", 0.5835, 0.8623, 0.1527], ["Zn", 0.8003, 0.1873, 0.6311], ["Zn", 0.6712, 0.6152, 0.5916], ["O", 0.0608, 0.0715, 0.8994], ["O", 0.2814, 0.4041, 0.3471], ["O", 0.8619, 0.4599, 0.8114], ["Si", 0.8111, 0.343, 0.854], ["O", 0.0917, 0.3089, 0.8949], ["O", 0.2459, 0.9716, 0.5554], ["O", 0.2026, 0.5063, 0.5325], ["Zn", 0.2416, 0.3002, 0.8285], ["Zn", 0.0335, 0.7342, 0.7792], ["O", 0.4034, 0.7549, 0.8312], ["O", 0.2395, 0.5574, 0.9716], ["Zn", 0.1609, 0.4303, 0.0066], ["Zn", 0.7998, 0.2536, 0.1232], ["Si", 0.9019, 0.5271, 0.7006], ["O", 0.5889, 0.4729, 0.5575], ["Zn", 0.2899, 0.0857, 0.4453], ["O", 0.6255, 0.5699, 0.26], ["Zn", 0.3708, 0.4794, 0.0129], ["Zn", 0.84, 0.7938, 0.0624], ["O", 0.3182, 0.3356, 0.9654], ["Si", 0.4384, 0.1665, 0.7622], ["O", 0.1287, 0.1668, 0.2157], ["O", 0.7103, 0.5667, 0.0535], ["O", 0.0791, 0.3852, 0.1294], ["O", 0.4754, 0.1596, 0.891], ["Zn", 0.728, 0.3899, 0.5463], ["O", 0.8125, 0.7406, 0.3776], ["O", 0.6766, 0.3412, 0.8474], ["Zn", 0.0129, 0.2019, 0.8126], ["O", 0.0167, 0.6723, 0.3464], ["Zn", 0.492, 0.4327, 0.6779], ["O", 0.8472, 0.5774, 0.2281], ["Zn", 0.0605, 0.8669, 0.1653], ["O", 0.6668, 0.9528, 0.8677], ["O", 0.5393, 0.2287, 0.096], ["O", 0.1881, 0.7121, 0.7998], ["O", 0.3092, 0.7834, 0.6394], ["O", 0.5081, 0.073, 0.6845], ["Si", 0.9301, 0.2992, 0.4065], ["Zn", 0.6043, 0.2373, 0.9308], ["O", 0.2203, 0.4335, 0.7337], ["O", 0.9584, 0.9362, 0.5221], ["Zn", 0.2168, 0.0397, 0.7017], ["Si", 0.6821, 0.7868, 0.3888], ["Zn", 0.5265, 0.1883, 0.5566], ["O", 0.2539, 0.9242, 0.8124], ["Si", 0.6748, 0.6721, 0.9752], ["Si", 0.7327, 0.9809, 0.975], ["Zn", 0.5031, 0.6493, 0.1691], ["O", 0.8631, 0.2439, 0.7675], ["O", 0.4269, 0.5458, 0.7744], ["Zn", 0.2069, 0.9936, 0.955], ["O", 0.727, 0.3906, 0.1774], ["O", 0.5446, 0.3489, 0.3345], ["O", 0.9283, 0.1896, 0.3246], ["Si", 0.2693, 0.842, 0.5245], ["O", 0.8068, 0.3556, 0.4049], ["O", 0.4096, 0.1773, 0.4578], ["Zn", 0.3806, 0.2065, 0.0343], ["Si", 0.9962, 0.9567, 0.9191], ["O", 0.673, 0.8951, 0.4688], ["O", 0.9223, 0.655, 0.7246], ["O", 0.4555, 0.8096, 0.1887], ["Si", 0.2816, 0.5174, 0.4215], ["Si", 0.7311, 0.526, 0.1814], ["O", 0.4691, 0.281, 0.6973], ["Si", 0.1416, 0.7184, 0.3546], ["Zn", 0.4623, 0.7044, 0.516], ["O", 0.6485, 0.8205, 0.2643], ["O", 0.9273, 0.7746, 0.1839], ["O", 0.2263, 0.6135, 0.3444], ["O", 0.9941, 0.8911, 0.7992], ["Zn", 0.3351, 0.8646, 0.2763], ["O", 0.7855, 0.7322, 0.9357], ["Zn", 0.5557, 0.38, 0.1748], ["O", 0.4044, 0.56, 0.4537], ["Zn", 0.9513, 0.9798, 0.6748], ["Si", 0.2877, 0.7974, 0.775], ["O", 0.2762, 0.0177, 0.2918], ["Zn", 0.6808, 0.2585, 0.3617], ["Zn", 0.397, 0.2841, 0.3419], ["O", 0.0638, 0.1134, 0.6709], ["O", 0.1568, 0.7876, 0.4731], ["Si", 0.8986, 0.6881, 0.2845], ["O", 0.5454, 0.6956, 0.6646], ["Si", 0.0718, 0.1943, 0.56], ["Si", 0.6115, 0.1174, 0.1385], ["O", 0.0149, 0.4652, 0.648], ["Si", 0.4963, 0.6607, 0.786], ["O", 0.0087, 0.9947, 0.2588], ["Si", 0.9998, 0.1256, 0.2261], ["O", 0.9371, 0.1584, 0.1136], ["O", 0.1761, 0.8045, 0.257], ["O", 0.9422, 0.2358, 0.5333], ["O", 0.6947, 0.108, 0.0217], ["Zn", 0.0076, 0.2821, 0.0326], ["O", 0.7912, 0.029, 0.6562], ["O", 0.371, 0.8194, 0.4364], ["Zn", 0.142, 0.3708, 0.2691], ["O", 0.3018, 0.1578, 0.7622], ["O", 0.3379, 0.2159, 0.2067], ["O", 0.6141, 0.6875, 0.4507], ["O", 0.853, 0.3123, 0.9775], ["Zn", 0.8063, 0.9433, 0.5097], ["O", 0.4709, 0.5032, 0.1199], ["O", 0.0354, 0.372, 0.3884], ["O", 0.1253, 0.1269, 0.4549], ["Si", 0.1436, 0.4287, 0.6246], ["O", 0.5436, 0.0027, 0.1559], ["O", 0.2777, 0.0693, 0.0686], ["Si", 0.2559, 0.1127, 0.1974], ["O", 0.596, 0.6387, 0.8723], ["Zn", 0.6474, 0.0084, 0.7267], ["O", 0.71, 0.9056, 0.0855], ["O", 0.1488, 0.2964, 0.5919], ["Zn", 0.0526, 0.9889, 0.4131], ["O", 0.8011, 0.5194, 0.6108], ["O", 0.8691, 0.969, 0.9673], ["Zn", 0.553, 0.5026, 0.3964], ["Zn", 0.2607, 0.5622, 0.816], ["O", 0.5921, 0.7488, 0.0597], ["O", 0.6953, 0.1589, 0.2325], ["O", 0.6795, 0.2296, 0.5337], ["O", 0.0754, 0.8908, 0.0075]]}, "run_times": ["r²SCAN and HSE06 on the channel's crystal in our DFT code (8 atoms): 8 s on 16 vCPUs (Intel Xeon).", "melt, quench and vibrations of the glass with PET-MAD, 6 runs (127 atoms): 2,845 to 3,026 s each on 4 vCPUs (AMD EPYC).", "r²SCAN relaxation of the glass in our DFT code, 6 runs (127 atoms): 466 to 552 s each on 16 vCPUs (AMD EPYC, Intel Xeon).", "levels of the glass in our DFT code, once with HSE06 and twice with dielectric-dependent PBE0, 6 runs (127 atoms): 373 to 699 s each on 16 vCPUs (AMD EPYC).", "melt and quench of the insulator on the channel with PET-MAD, 10 runs (300 atoms): 920 to 1,855 s each on 16 vCPUs (AMD EPYC, Intel Xeon).", "r²SCAN relaxation of the stack in our DFT code, 10 runs (396 atoms): 322 to 882 s each on 16 vCPUs (Intel Xeon)."]}